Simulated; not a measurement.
{"formula": "InGaSb2", "space_group": "R3m", "property": "pair of antisites", "of": {"defect": "Ga and In on each other's sites", "charge": 0}, "method": {"name": "r²SCAN+rVV10 supercell, relaxed in a fixed cell", "program": "dft", "known_error": "It wasn't checked against measurement; in our tests larger cells changed it by up to 0.52 eV, and may change it by more where the two atoms aren't neighbours or leave their sites."}, "notes": ["Two nearby atoms of unlike elements, from among Ga, In and Sb, were exchanged in a supercell of 48 atoms that repeats every 11.8 Å, and all atoms were relaxed in the fixed cell.", "An element's sites are numbered in the order in which the structure lists them.", "The values leave out spin–orbit coupling."], "caution": "Some of these results are doubtful; see the notes after them.", "values": {"energy_to_exchange_two_nearby_atoms_eV": -0.2}, "structure": {"cell": {"a": 4.463, "c": 21.955}, "sites": [["In", "3a", 0, 0, 0], ["Ga", "3a", 0, 0, 0.4992], ["Sb", "3a", 0, 0, 0.1284], ["Sb", "3a", 0, 0, 0.6195]], "relaxed_in": "r²SCAN+rVV10", "starting_structure": "a calculated one from the Alexandria database"}, "ground_state": {"method": "r²SCAN+rVV10", "program": "dft", "energy_above_hull_meV_per_atom": 24, "magnetic_order": "none"}, "notes_on_the_results": {"notes": ["The cheapest pair is Ga–In (4.46 Å), whose exchange takes −0.20 eV. Since that is below zero, the crystal is lower with some atoms exchanged than in this order.", "The mean distance to the atoms that were nearest to each site goes from 2.69 to 2.83 Å with In on Ga's site (4 Sb) and from 2.79 to 2.64 Å with Ga on In's site (4 Sb).", "A learned potential (PET-OMat) gave DFT its first guesses, and found no other low minimum by pushing the atoms around this pair, leaving aside any in which it goes back. Also relaxed: Ga–In (4.49 Å), 0.01 eV higher. Further pairs were relaxed only with that potential, which puts In–Sb1 (2.82 Å), Ga–Sb1 (2.70 Å), Ga–Sb2 (2.64 Å) and In–Sb2 (2.78 Å) higher, though it can misrank them.", "The remaining notes are on the crystal's structure and ground state.", "Another structure of this formula, one from Alexandria in space group I-42d, lies 18 meV per atom below the crystal.", "The ground state's bands, in r²SCAN+rVV10, touch or overlap only slightly, and that functional can close a real gap."]}, "run_times": {"this_property": ["The learned potential PET-OMat, relaxations of a supercell with an antisite pair (48 atoms, 6 defect positions): 47 s on 16 vCPUs (AMD EPYC).", "r²SCAN+rVV10 relaxation in a fixed cell, 3 runs (48 atoms, 12 k-points): from 42 s (5 steps) to 52 s (4 steps) on 16 vCPUs (AMD EPYC), summing to 2.3 min.", "r²SCAN+rVV10 single point, 2 runs (4 atoms): 9 s (144 k-points) and 37 s (1,200 k-points) on 4 vCPUs (AMD EPYC).", "r²SCAN+rVV10 single point, 2 runs (48 atoms, 100 k-points): 2.4 to 3.3 min each on 16 vCPUs (AMD EPYC).", "Together these used 2.4 vCPU-hours.", "Its runs, timed or not, include those on the perfect crystal."]}}